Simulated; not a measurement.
{"formula": "CdSn2Cl6", "space_group": "C2/m", "property": "relaxed structure and formation energy", "method": {"name": "r²SCAN+rVV10", "program": "dft", "known_error": "On layered crystals in our tests, it missed measured formation enthalpies by 0.08 eV per atom and volumes by 1.9% on average. Its competing phases and elements may have used any of our builds. Put on one zero, their energies agreed within 0.13 meV per atom in nine of ten, but about one magnetic run in fifty ended in another state."}, "notes": ["A learned potential took the relaxation's first steps, and DFT finished it. No distortion of lower symmetry was looked for, except any that an order of spins or orbitals brings, so the crystal may be unstable against one.", "The values with spin–orbit coupling rest on a further run, with no atom moved. All the others leave it out.", "The hull is built from a list of measured and predicted phases of these elements, in the same method. Most of those were relaxed by a learned potential and then loosely by DFT, which in a few left the potential's cell as it was.", "A label such as Cl1 counts that element's sites, in the structure's order.", "The formation energy is relative to hcp Cd, grey Sn and Cl₂ molecules.", "Our list of phases has no other structure of this formula, so none was compared.", "The gap of a halide in r²SCAN+rVV10 is typically 25 to 35% too narrow, by our tests."], "values": {"formation_energy_eV_per_atom": -1.285, "energy_above_hull_meV_per_atom": 3, "cohesive_energy_eV_per_atom": 3.08, "band_gap_eV": 3.18, "gap_is_direct": false, "least_direct_gap_eV": 3.38, "density_g_per_cm3": 4.13, "volume_Å3_per_atom": 25.15, "magnetic_order": "none", "formation_energy_with_spin_orbit_eV_per_atom": -1.277, "band_gap_with_spin_orbit_eV": 3.14, "least_direct_gap_with_spin_orbit_eV": 3.34, "dimensions_of_bonding": 2, "is_polar": false, "nearest_neighbours_Å": {"Cd–Cl": 2.63, "Sn–Cl": 2.65}, "neighbours": {"Cd": "6 Cl (2 at 2.63 and 4 at 2.65 Å) [CdCl₆ octahedron, angles 82 to 98°]", "Sn": "5 Cl (1 at 2.65, 2 at 2.80 and 2 at 2.88 Å) [3 more Cl at 3.39 to 3.46 Å]", "Cl1": "1 Cd at 2.63 Å and 2 Sn at 2.80 Å", "Cl2": "3 Sn (1 at 2.65 and 2 at 2.88 Å)", "Cl3": "2 Cd at 2.65 Å (98° apart)"}, "lowest_mixture_of_other_formulas": [{"formula": "SnCl2", "space_group": "Pnma", "share_of_atoms": 0.667, "formation_energy_eV_per_atom": -1.218, "structure_is_from": "the Materials Project"}, {"formula": "CdCl2", "space_group": "R-3m", "share_of_atoms": 0.333, "formation_energy_eV_per_atom": -1.429, "structure_is_from": "the Materials Project"}], "energy_above_that_mixture_meV_per_atom": 3}, "structure": {"cell": {"a": 12.15, "b": 4.009, "c": 9.294, "beta": 90.09}, "sites": [["Cd", "2a", 0, 0, 0], ["Sn", "4i", 0.2693, 0, 0.7058], ["Cl", "4i", 0.0705, 0, 0.2677], ["Cl", "4i", 0.3561, 0, 0.4442], ["Cl", "4i", 0.3641, 0, 0.0573]], "relaxed_in": "r²SCAN+rVV10", "before_relaxation": {"source": "a calculated one from the Alexandria database", "space_group": "C2/m", "cell": {"a": 12.901, "b": 4.051, "c": 9.459, "beta": 90.84}, "sites": [["Cd", "2a", 0, 0, 0], ["Sn", "4i", 0.2722, 0, 0.7043], ["Cl", "4i", 0.0773, 0, 0.2657], ["Cl", "4i", 0.3505, 0, 0.4433], ["Cl", "4i", 0.3705, 0, 0.0579]]}}, "notes_on_the_results": {"notes": ["Through its 6 Cl, Cd shares edges with 2 Cd, and corners with 4 Sn. Through its 5 Cl, Sn shares edges with 4 Sn, and corners with 2 Cd.", "The strongest bonds, judged by their lengths, form layers, and the shortest contact between those is Sn–Cl at 3.39 Å.", "No moments survive from a start with parallel spins.", "The band gap is indirect, from a point near k = (0, 0.16, 0) to the zone-boundary point k = (1, 0, 0). The least direct gap lies at the zone-boundary point k = (1, 0, 0). Here k is in the reciprocal axes of the conventional cell."]}, "run_times": {"relaxation_and_ground_state": ["The learned potential PET-MAD, first guess at the structure, which DFT may not use (9 atoms): 13 s on 4 vCPUs (AMD EPYC).", "r²SCAN+rVV10 single point, 2 runs (9 atoms): 7 s (30 k-points) and 13 s (40 k-points, spin-polarised) on 4 vCPUs (Intel Xeon).", "r²SCAN+rVV10 relaxation (9 atoms, 40 k-points, 10 steps): 25 s on 4 vCPUs (Intel Xeon).", "r²SCAN+rVV10 relaxation (9 atoms, 162 k-points, 2 steps): 4 s on 16 vCPUs (AMD EPYC).", "r²SCAN+rVV10 single point with band energies (9 atoms, 40 k-points, bands at 94 k-points): 8 s on 16 vCPUs (Intel Xeon).", "r²SCAN+rVV10 single point with band energies (9 atoms, 40 k-points, bands at 13 k-points): 10 s on 4 vCPUs (Intel Xeon).", "r²SCAN+rVV10+SOC single point with band energies (9 atoms, 30 k-points, bands at 12 k-points): 12 s on 16 vCPUs (Intel Xeon).", "Together these used 11 vCPU-minutes."]}}